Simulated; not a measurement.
{"material": "amorphous Al₇₃Si₁₆Ti₁₁ oxide", "nominal_atomic_percent": {"Al": 27.7, "O": 62.05, "Si": 6.07, "Ti": 4.17}, "how_its_cells_were_made": "The learned potential PET-MAD-S 1.6 cooled 6 melts of about 101 atoms (starting temperature 3000 to 3300 K) at 65 to 73 K/ps, with its pressure corrected to DFT's, to 45% of their starting temperature, and then to 300 K in a few ps. VASP, in r²SCAN+rVV10 without spin, then relaxed each glass's atoms and volume at 0 K. Springs kept the hot anions from pairing. So fast a quench leaves more disorder than a real glass has, and the composition may really crystallise or unmix.", "cell": "Number 2 of 6. One cell's values scatter about the glass's.", "atoms_in_the_cell": {"Al": 28, "O": 62, "Si": 6, "Ti": 4}, "structure": {"method": "A learned potential's quench, last relaxed in r²SCAN+rVV10 by our DFT code.", "cubic_cell_side_angstrom": 10.571, "positions_angstrom": {"Al": [[4.5, 2.26, 8.07], [6.89, 8.78, 2.71], [2.61, 8.28, 2.62], [1.36, 10.07, 0.23], [4.83, 8.53, 0.82], [1.69, 3.59, 2.79], [1.87, 0.25, 3.49], [5.93, 3.32, 5.62], [10.51, 2.14, 10.41], [7.22, 0.99, 3.64], [8.87, 10.11, 0.99], [9.18, 8.07, 6.78], [1.28, 5.74, 0.84], [3.43, 1.75, 5.14], [9.48, 9.43, 4.04], [4.85, 0.89, 2.26], [1.44, 8.25, 5.54], [9.4, 4.15, 2.28], [1.85, 0.49, 6.9], [3.99, 0.67, 10.3], [7.39, 7.88, 10.1], [10.48, 3.86, 5.17], [3.96, 5.89, 2.27], [4.95, 7.39, 8.26], [6.53, 4.46, 8.61], [5.71, 10.0, 8.09], [10.14, 1.58, 2.79], [3.39, 5.14, 8.71]], "O": [[1.97, 6.6, 5.52], [3.85, 2.0, 0.85], [6.58, 8.4, 1.0], [7.86, 7.04, 6.29], [0.47, 4.67, 2.01], [3.47, 1.37, 6.94], [3.8, 3.33, 9.32], [4.24, 3.29, 5.09], [9.43, 2.76, 1.14], [0.57, 0.98, 7.93], [5.04, 7.03, 6.47], [1.81, 0.99, 5.2], [8.73, 9.64, 7.25], [4.26, 5.78, 4.07], [2.03, 9.74, 1.8], [5.8, 3.23, 7.44], [4.24, 9.12, 7.74], [6.44, 8.46, 8.75], [0.06, 0.02, 3.5], [2.87, 6.87, 8.23], [4.29, 7.83, 2.31], [7.96, 4.78, 7.69], [7.67, 0.53, 0.05], [10.43, 0.39, 0.49], [8.68, 9.01, 2.49], [6.79, 2.15, 4.77], [1.53, 2.71, 0.05], [5.15, 0.88, 9.02], [2.58, 10.51, 9.63], [9.4, 5.19, 5.34], [7.39, 6.16, 10.21], [4.65, 10.25, 0.97], [3.02, 4.54, 7.09], [9.99, 7.37, 8.15], [5.37, 5.5, 1.3], [4.1, 7.99, 9.96], [5.16, 5.63, 8.73], [3.66, 0.92, 3.56], [2.51, 5.04, 10.3], [6.25, 2.04, 2.05], [6.11, 10.31, 3.09], [1.31, 1.9, 2.64], [9.52, 2.57, 9.09], [8.5, 0.97, 2.36], [10.21, 8.38, 5.28], [6.79, 3.73, 10.32], [1.03, 8.61, 9.86], [7.86, 4.82, 1.94], [9.73, 3.09, 3.71], [1.76, 9.26, 6.98], [3.11, 4.14, 1.89], [6.44, 0.2, 6.75], [1.59, 4.07, 4.49], [2.21, 6.66, 2.02], [2.18, 9.01, 4.15], [8.22, 10.45, 4.81], [6.72, 4.92, 5.39], [6.67, 7.6, 3.9], [10.5, 6.42, 0.04], [0.17, 3.22, 6.72], [8.73, 1.62, 6.76], [9.01, 8.62, 10.34]], "Si": [[3.0, 3.37, 0.27], [8.11, 5.44, 6.24], [10.26, 7.68, 9.68], [10.02, 2.12, 7.62], [6.82, 5.12, 0.75], [8.0, 0.23, 6.43]], "Ti": [[5.76, 6.54, 4.97], [2.68, 8.59, 8.6], [2.92, 5.1, 5.43], [7.53, 2.11, 0.8]]}}, "density": {"method": "The volume that VASP's r²SCAN+rVV10 gave after the learned potential's quench.", "known_error": "It was 4% from the measured density (root mean square) in 45 oxide glasses and dense films.", "g_per_cm3": 2.96}, "thermal_conductivity": {"method": "Calculated by the harmonic theory of Allen and Feldman, in r²SCAN+rVV10 without spin, by our plane-wave PAW DFT code. That relaxed the cell's atoms again at its volume, to 0.003 eV/Å, and found its force constants by perturbation theory, at 500 eV and Γ. They were interpolated to 4×4×4 wavevectors, with the long-ranged forces of the Born charges. A mode's diffusivity sums its couplings to the others by the heat flux, and we gave that sum's delta function a Gaussian's standard deviation of 1.5 meV, which is four spacings of the lower half of the modes. The modes have Bose–Einstein statistics, and the structure is frozen at every temperature. Anharmonicity, the long free paths of sound waves, any electrons' heat and a film's interfaces are left out.", "known_error": "It usually reads low, and it failed its check on films. For about 55 bulk oxide glasses at room temperature, it gave a median 0.8 of the measured value, and 0.65 to 1.1 for eight in ten. About a quarter of those were measured as diffusivities, which we multiplied by our own heat capacities. For 19 oxide and nitride films the median was 0.8 too, but that range was 0.5 to 1.6, and it predicted the changes between one laboratory's films no better than assuming none. In–Zn and In–Ga–Zn oxides read 0.45 to 0.75, and no oxide of Hf or Zr could be checked. Other temperatures are nearly unchecked, and the cold values can be much lower still, as Si₃N₄'s was at 100 K.", "at_300_k_w_per_m_k": 1.18, "along_x_y_and_z_at_300_k_w_per_m_k": [1.2, 1.14, 1.2], "by_temperature_w_per_m_k": {"100 K": 0.498, "150 K": 0.752, "200 K": 0.94, "250 K": 1.08, "300 K": 1.18, "400 K": 1.32, "500 K": 1.4, "600 K": 1.45}}, "dielectric_response": {"method": "Perturbation theory in r²SCAN+rVV10 by our DFT code, on a shifted 2×2×2 mesh, with the ions' part from the harmonic modes at Γ. One soft mode can dominate that part in a cell.", "known_error": "These weren't themselves checked against measurements. In 356 oxide cells both constants were a median 2% above those of a method in VASP, whose static constant erred by about 25% against measured oxides. That one was 1.6 to 1.8 times too high for five of nine films with much La or Zr, and only 0.4 to 0.6 of the four highest measured constants, those of Nb₂O₅, SrTa₂O₆, LaLuO₃ and a bismuth borate.", "electronic_dielectric_constant": 2.82, "static_dielectric_constant": 7.35, "mean_born_charges_e": {"Al": 2.79, "O": -1.82, "Si": 3.25, "Ti": 3.83}}, "run_times": ["r²SCAN+rVV10 relaxation, perturbation theory with a field and Allen–Feldman sums in our DFT code (100 atoms): 338 s on 16 vCPUs (AMD EPYC)."]}